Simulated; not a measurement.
{"formula": "K4NpPu3O12", "space_group": "C2/m", "property": "band gap", "method": {"name": "HSE06, without phonons or spin–orbit coupling", "program": "dft", "known_error": "We have no test on such magnets, and in our tests on four magnetic dioxides of actinides HSE06 missed the measured gap by 0.3 eV on average."}, "notes": ["Whether the gap is direct is left open, since the calculated cell is nearly 4 copies of a smaller one, whose bands it folds together.", "Spin–orbit coupling, which is left out, splits a partly filled f shell, and may change this gap markedly.", "The remaining notes are on the crystal's structure and ground state.", "A partly filled 5f shell has several states in r²SCAN, and a calculation can end in one that is up to 0.1 eV per atom above the lowest, with another gap and another ranking of the magnetic orders. An order of the 5f electrons can distort a crystal far more here than it really does: in our tests it strained a cubic one by 3.5%.", "The ground state's moments on neptunium and plutonium are the spins alone, without the orbital moments that spin–orbit coupling brings. The real moments on neptunium and plutonium, and their order, may be quite different, or they may vanish.", "r²SCAN puts the filled 5f levels of neptunium and plutonium too high and the empty ones too low, so the real gap may be much wider than r²SCAN's, as it was by 1.5 to 2 eV in our tests of three dioxides.", "r²SCAN can choose the wrong magnetic order, or give one to a crystal that really has none."], "caution": "Some of these results are doubtful; see the notes after them.", "values": {"band_gap_eV": 1.95, "gap_type": null, "least_direct_gap_eV": null, "band_gap_with_spin_orbit_eV": null}, "structure": {"cell": {"a": 8.534, "b": 12.081, "c": 7.392, "beta": 125.12}, "sites": [["K", "2a", 0, 0, 0], ["K", "2b", 0, 0.5, 0], ["K", "4f", 0.25, 0.25, 0.5], ["Np", "2c", 0, 0, 0.5], ["Pu", "2d", 0, 0.5, 0.5], ["Pu", "4e", 0.25, 0.25, 0], ["O", "4g", 0, 0.2425, 0], ["O", "4i", 0.2324, 0, 0.4826], ["O", "8j", 0.1214, 0.3715, 0.7579], ["O", "8j", 0.1285, 0.121, 0.7411]], "relaxed_in": "r²SCAN", "starting_structure": "a calculated one from the Alexandria database"}, "ground_state": {"method": "r²SCAN", "program": "dft", "energy_above_hull_meV_per_atom": 32, "band_gap_eV": 0.7, "band_gap_with_spin_orbit_eV": 0.57, "magnetic_order": "ferrimagnetic"}, "notes_on_the_results": {"notes": ["HSE06's state is the lower of two that were found with the d or f orbitals filled differently, by 1 meV per atom.", "HSE06 with spin–orbit coupling isn't set up here for magnets. The change that the coupling makes in r²SCAN would leave a gap of 1.82 eV, but what it does to this partly filled shell there needn't hold in HSE06.", "The remaining notes are on the crystal's structure and ground state.", "The crystal's relaxation began in space group Im-3m with 20 atoms in the primitive cell, and didn't keep that symmetry."]}, "run_times": {"this_property": ["HSE06 single point with band energies, 2 runs (20 atoms, 3×3×3 k-mesh, bands at 6 k-points, spin-polarised): 19 to 28 min each on 16 vCPUs (Intel Xeon).", "PBEsol+U single point, 2 runs (20 atoms, 8 k-points, spin-polarised): 34 to 56 s each on 4 vCPUs (Intel Xeon).", "PBEsol+U search for the lowest filling of the orbitals (20 atoms, 8 k-points, spin-polarised, light settings): 5.2 min on 4 vCPUs (Intel Xeon).", "Together these used 13 vCPU-hours."]}}